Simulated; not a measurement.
{"formula": "C14H26AuF6N10Ni2O4P", "space_group": "P-1", "property": "band gap", "method": {"name": "HSE06, without phonons or spin–orbit coupling, but for the values that name the coupling", "program": "dft", "known_error": "In our tests on 44 magnetic insulators of 3d metals, HSE06 missed the measured gap, mostly an edge of absorption, by 0.7 eV on average, and was usually too wide."}, "notes": ["Excitations within a partly filled d shell can absorb light far below this gap.", "That is with the moments along c, and is only an estimate, since a magnet's band edges may be other states in the two methods.", "Coordinates of k are in the reciprocal axes of the conventional cell.", "The remaining notes are on the crystal's structure and ground state.", "r²SCAN+rVV10 can choose the wrong magnetic order, or give one to a crystal that really has none."], "structure": {"cell": {"a": 7.02, "b": 7.044, "c": 14.215, "alpha": 77.53, "beta": 76.34, "gamma": 76.52}, "sites": [["Ni", "2i", 0.339, 0.3355, 0.1837], ["Au", "1a", 0, 0, 0], ["C", "2i", 0.096, 0.5572, 0.3397], ["C", "2i", 0.1315, 0.1079, 0.0811], ["C", "2i", 0.151, 0.149, 0.882], ["C", "2i", 0.2766, 0.653, 0.2918], ["C", "2i", 0.3763, 0.8332, 0.6925], ["C", "2i", 0.4055, 0.5837, 0.9994], ["C", "2i", 0.4608, 0.6303, 0.6639], ["P", "1b", 0, 0, 0.5], ["O", "2i", 0.2744, 0.5834, 0.0766], ["O", "2i", 0.3982, 0.7068, 0.9214], ["N", "2i", 0.0703, 0.4305, 0.2749], ["N", "2i", 0.2117, 0.1768, 0.1236], ["N", "2i", 0.241, 0.2375, 0.8149], ["N", "2i", 0.4468, 0.5019, 0.2564], ["N", "2i", 0.4631, 0.1007, 0.2798], ["H", "2i", 0.0222, 0.489, 0.7708], ["H", "2i", 0.0363, 0.3278, 0.6453], ["H", "2i", 0.006, 0.3162, 0.3154], ["H", "2i", 0.117, 0.464, 0.4098], ["H", "2i", 0.2443, 0.7643, 0.2282], ["H", "2i", 0.2554, 0.8242, 0.7568], ["H", "2i", 0.3119, 0.7257, 0.3444], ["H", "2i", 0.3171, 0.9365, 0.6324], ["H", "2i", 0.3614, 0.0621, 0.3408], ["H", "2i", 0.3461, 0.5675, 0.6476], ["H", "2i", 0.4244, 0.3557, 0.4027], ["H", "2i", 0.4475, 0.4271, 0.7899], ["H", "2i", 0.4783, 1.0215, 0.7522], ["F", "2i", 0.0402, 0.0089, 0.3823], ["F", "2i", 0.1424, 0.7838, 0.5117], ["F", "2i", 0.1912, 0.1025, 0.4863]], "relaxed_in": "r²SCAN+rVV10", "starting_structure": "a measured one from the Crystallography Open Database"}, "values": {"band_gap_eV": 3.84, "gap_type": "direct", "valence_top_at": "zone-boundary point k = (0.5, 0.5, 0)", "conduction_bottom_at": "zone-boundary point k = (0.5, 0.5, 0)", "least_direct_gap_eV": 3.84, "band_gap_with_spin_orbit_eV": 3.85}, "ground_state": {"method": "r²SCAN+rVV10", "program": "dft", "energy_above_hull_meV_per_atom": 212, "band_gap_eV": 2.24, "band_gap_with_spin_orbit_eV": 2.25, "magnetic_order": "antiferromagnetic"}, "notes_on_the_results": {"notes": ["The conduction bands are as low at the zone-boundary point k = (0.5, 0, 0), to within 0.01 eV.", "The gap with spin–orbit coupling is HSE06's, plus the 0.01 eV that the coupling adds to the gap in r²SCAN+rVV10 on this structure.", "The remaining notes are on the crystal's structure and ground state.", "Its volume ends 6% smaller than in the measured structure from which it began. The calculation leaves out thermal and zero-point expansion."]}, "run_times": {"this_property": ["HSE06 single point with band energies (64 atoms, 18 k-points, bands at 7 k-points, spin-polarised): 2.1 min on 32 vCPUs (AMD EPYC)."]}}